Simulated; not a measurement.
{"formula": "Na3LiPa2Te6", "space_group": "C2/m", "property": "Bader charges", "method": {"name": "r²SCAN+rVV10, with Bader's analysis of the density", "program": "our DFT code", "known_error": "In our tests on over 100 crystals, our DFT code's and VASP's mean charges of an element differed by 0.01 e in the median, and by about 0.3 e at most, in perchlorates, where our DFT code's match a calculation with all the electrons."}, "notes": ["A Bader charge is not an oxidation state: in a salt it's usually smaller, and in an alloy it also counts how the atoms share the space.", "Our own script averages the atoms' charges, and gives any maximum of the density on a bond between two like atoms of a non-metal or metalloid to those atoms.", "The values leave out spin–orbit coupling.", "The remaining notes are on the crystal's structure and ground state.", "Few compounds of Pa have been made, so a missing competing phase is likelier than usual.", "A partly filled 5f shell has several states in r²SCAN, and a calculation can end in one that is up to 0.1 eV per atom above the lowest, with another gap and another ranking of the magnetic orders.", "Spin–orbit coupling, which is left out, splits the 5f bands of protactinium, and may change the band gap markedly.", "With moments on an open 5f shell, the gap in r²SCAN+rVV10 was typically one to two thirds of HSE06's in our tests, both without spin–orbit coupling, which may narrow them.", "r²SCAN+rVV10 can choose the wrong magnetic order, or give one to a crystal that really has none."], "caution": "Some of these results are doubtful; see the notes after them.", "structure": {"cell": {"a": 7.703, "b": 13.336, "c": 7.792, "beta": 109.26}, "sites": [["Na", "2a", 0, 0, 0], ["Na", "4g", 0, 0.3338, 0], ["Li", "2d", 0, 0.5, 0.5], ["Pa", "4h", 0, 0.1668, 0.5], ["Te", "4i", 0.242, 0, 0.7367], ["Te", "8j", 0.2466, 0.3319, 0.7351]], "relaxed_in": "r²SCAN+rVV10", "starting_structure": "a calculated one from the Alexandria database"}, "values": {"mean_charges_e": null}, "ground_state": {"method": "r²SCAN+rVV10", "program": "our DFT code", "energy_above_hull_meV_per_atom": 4, "magnetic_order": "antiferromagnetic"}, "notes_on_the_results": {"notes": ["A run for this analysis departs from the ground state's: a moment differs by 2.01 μB. So one of the two isn't converged, or they are in different states. For that reason its figures, which follow, don't count as the crystal's values.", "Bader charges, in e, as each element's mean: Na +0.85, Li +0.91, Pa +1.93 and Te −1.22.", "The atoms' regions have mean volumes, in Å³, of: Na 10.1, Li 4.5, Pa 23.2 and Te 49.4.", "The remaining notes are on the crystal's structure and ground state.", "The ground state's moments on protactinium are the spins alone, without the orbital moments that spin–orbit coupling brings. The real moments on protactinium, and their order, may be quite different, or they may vanish."]}, "run_times": {"this_property": ["Our DFT code, r²SCAN+rVV10 single point with Bader charges (12 atoms, 108 k-points, spin-polarised): 9.2 min on 16 vCPUs (Intel Xeon)."]}}